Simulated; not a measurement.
{"formula": "Y4Ga3Sn", "space_group": "Imm2", "property": "Mössbauer parameters", "of": {"nucleus": "119Sn"}, "method": {"name": "r²SCAN", "program": "dft", "known_error": "In our tests its isomer shifts missed 27 measured ones by 0.12 mm/s on average, and its splittings were typically a quarter off, and too large for tin(II)."}, "notes": ["The parameters are for atoms at rest. Velocities are for the γ ray of 23.87 keV. The splitting has the sign of eQVzz, for the excited level's tabulated quadrupole moment Q of −132 mb (Stone, IAEA, INDC(NDS)-0833, 2021).", "The hyperfine field rests on the calculated magnetic order, leaves out its orbital and dipolar parts, and isn't given as a value. At Sb in Pd₂MnSb it was 15% too large (Phys. Rev. C 13, OSTI 7362589).", "The isomer shift is against CaSnO₃ or SnO₂, from the density at the nucleus by a straight line that is fitted to the measured shifts of 27 sites. How well it ranks similar crystals hasn't been tested.", "Spin–orbit coupling is left out, which can move the gradients at and beside Sn. In our tests it moved some heavy elements' by next to nothing, and Bi's in Bi₂Se₃ by over half.", "The gradients are those of the magnetic state, whose order, uneven filling of the orbitals or slight distortion can give a site a gradient or an asymmetry that the structure's symmetry forbids."], "caution": "The crystal's structure or ground state is in some doubt; see the notes after the results.", "structure": {"cell": {"a": 4.245, "b": 4.251, "c": 21.948}, "sites": [["Y", "2a", 0, 0, 0], ["Y", "2a", 0, 0, 0.3927], ["Y", "2b", 0, 0.5, 0.147], ["Y", "2b", 0, 0.5, 0.7576], ["Ga", "2a", 0, 0, 0.5307], ["Ga", "2a", 0, 0, 0.8607], ["Ga", "2b", 0, 0.5, 0.2874], ["Sn", "2b", 0, 0.5, 0.6118]], "relaxed_in": "r²SCAN", "starting_structure": "a calculated one, made by putting other elements into a structure from the Materials Project or the Crystallography Open Database and relaxing it with the learned potential PET-OMat"}, "values": {"sites": {"Sn": {"isomer_shift_mm_per_s": 1.77, "quadrupole_splitting_mm_per_s": 0.88, "Vzz_1e21_V_per_m2": -10.5, "asymmetry": 0.24, "Vzz_axis": "along a", "contact_hyperfine_field_T": null}}}, "ground_state": {"method": "r²SCAN", "program": "dft", "energy_above_hull_meV_per_atom": 21, "magnetic_order": "ferromagnetic", "kind_of_order_is_decided_in_this_method": false}, "notes_on_the_results": {"notes": ["At Sn the calculation gives a contact hyperfine field of +0.5 T, counted as positive along the crystal's net spin moment.", "The remaining notes are on the crystal's structure and ground state.", "Another structure of this formula, one from Alexandria in space group Pmm2, lies 11 meV per atom below the crystal.", "The magnetic order is undecided, since the lowest states are too close to rank with confidence. DFT often gives a metal weak moments that the real one lacks, so this one's may not be real."]}, "run_times": {"this_property": ["r²SCAN single point with electric field gradients, 2 runs (8 atoms, spin-polarised): 2.0 min (945 k-points) and 3.6 min (2,160 k-points) on 16 vCPUs (AMD EPYC).", "r²SCAN single point (8 atoms, 480 k-points, spin-polarised): 61 s on 16 vCPUs (AMD EPYC).", "Together these used 1.8 vCPU-hours."]}}